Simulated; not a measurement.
{"formula": "KGaP4O12", "space_group": "C2/m", "property": "spin–orbit splittings at the band edges", "method": {"name": "r²SCAN with spin–orbit coupling", "program": "dft", "known_error": "In our tests on 11 semiconductors with no atom heavier than tellurium, r²SCAN's split-off energies were typically 5% under the measured ones (in Carrier and Wei, arXiv:cond-mat/0403409), while its gaps are usually too narrow, and its spin splittings have had only one test against measurement (Sakano et al., arXiv:1205.3005)."}, "notes": ["The bands, and so the gap, were made self-consistent with spin–orbit coupling, with no atom moved.", "The crystal has an inversion, which with time reversal keeps every level twofold, so no band's spins are split.", "The remaining notes are on the crystal's structure and ground state.", "The gap in r²SCAN is typically 20 to 30% too narrow, by our tests."], "values": {"r²SCAN_gap_without_the_coupling_eV": 5.64, "r²SCAN_gap_with_the_coupling_eV": 5.64, "valence_top_at": "Γ", "conduction_bottom_at": "Γ", "valence_spin_splitting_meV": 0, "valence_spin_splitting_coefficient_α_eV_Å": 0, "conduction_spin_splitting_meV": 0, "conduction_spin_splitting_coefficient_α_eV_Å": 0}, "structure": {"cell": {"a": 16.828, "b": 12.285, "c": 5.134, "beta": 101.08}, "sites": [["K", "4i", 0.0912, 0, 0.7429], ["Ga", "4e", 0.25, 0.25, 0], ["P", "8j", 0.0773, 0.2223, 0.1641], ["P", "8j", 0.1897, 0.3799, 0.4689], ["O", "4g", 0, 0.2851, 0], ["O", "4i", 0.3414, 0, 0.6086], ["O", "8j", 0.0539, 0.1229, 0.2881], ["O", "8j", 0.1081, 0.3149, 0.3821], ["O", "8j", 0.1381, 0.2124, 0.9841], ["O", "8j", 0.2164, 0.3743, 0.7628], ["O", "8j", 0.249, 0.152, 0.694]], "relaxed_in": "r²SCAN", "starting_structure": "a measured one from the Crystallography Open Database"}, "ground_state": {"method": "r²SCAN", "program": "dft", "energy_above_hull_meV_per_atom": 0, "magnetic_order": "none"}, "notes_on_the_results": {"notes": ["Without the coupling, neither edge is a threefold level that lies clear of the other bands, so no split-off energy is given."]}, "run_times": {"this_property": ["r²SCAN+SOC single point with band energies (36 atoms, 24 k-points, with a search for the band edges over many further k-points): 33 s on 16 vCPUs (AMD EPYC)."]}}